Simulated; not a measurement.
{"formula": "KNi2(SeO4)2(OH)·H2O", "space_group": "Cm", "property": "relaxed structure and formation energy", "method": {"name": "r²SCAN+U (U = 2.4 eV on Ni)", "program": "dft", "known_error": "On oxides and halides with a U in our tests, it missed measured formation enthalpies by 0.03 eV per atom and volumes by 1% on average. Its competing phases and elements may have used any of our builds. Put on one zero, their energies agreed within 0.13 meV per atom in nine of ten, but about one magnetic run in fifty ended in another state."}, "notes": ["A learned potential took the relaxation's first steps, and DFT finished it. No distortion of lower symmetry was looked for, except any that an order of spins or orbitals brings, so the crystal may be unstable against one.", "The hull is built from a list of measured and predicted phases of these elements, in the same method. Most of those were relaxed by a learned potential and then loosely by DFT, which in a few left the potential's cell as it was.", "The energies of the metals with a U, and of O₂, F₂ and Cl₂, each have a shift that is fitted to measured formation enthalpies.", "A label such as H1 counts that element's sites, in the structure's order.", "The formation energy is relative to bcc K, Ni's fitted energy, H₂ molecules, trigonal Se and O₂'s fitted energy.", "Our list of phases has no other structure of this formula, so none was compared.", "The relaxed crystal is itself among the listed phases, one from the Materials Project.", "Its gap is called direct or indirect in the zone of the magnetic cell, which is twice as large as the crystal's primitive cell and folds its bands.", "In our tests on oxides of divalent Mn or Ni, the gap in r²SCAN with a U was mostly too narrow, by up to 1.8 eV.", "r²SCAN+U can choose the wrong magnetic order, or give one to a crystal that really has none."], "structure": {"cell": {"a": 9.002, "b": 6.368, "c": 7.7, "beta": 113.54}, "sites": [["K", "2a", 0.0001, 0, 0.0002], ["Ni", "4b", 0.2477, 0.2463, 0.5032], ["H", "2a", 0.1809, 0, 0.7145], ["H", "2a", 0.8142, 0, 0.2813], ["H", "2a", 0.9764, 0, 0.4847], ["Se", "2a", 0.4202, 0, 0.2211], ["Se", "2a", 0.5787, 0, 0.7808], ["O", "2a", 0.1494, 0, 0.5787], ["O", "2a", 0.302, 0, 0.9985], ["O", "2a", 0.3063, 0, 0.3501], ["O", "2a", 0.6932, 0, 0.6522], ["O", "2a", 0.6975, 0, 0.0037], ["O", "2a", 0.847, 0, 0.418], ["O", "4b", 0.0329, 0.2862, 0.2755], ["O", "4b", 0.4666, 0.2141, 0.7262]], "relaxed_in": "r²SCAN+U (U = 2.4 eV on Ni)", "before_relaxation": {"source": "a calculated one from the Materials Project", "space_group": "Cm", "cell": {"a": 9.11, "b": 6.49, "c": 7.826, "beta": 113.73}, "sites": [["K", "2a", 0, 0, 0], ["Ni", "4b", 0.2475, 0.2463, 0.5029], ["H", "2a", 0.1808, 0, 0.7112], ["H", "2a", 0.8136, 0, 0.2852], ["H", "2a", 0.9794, 0, 0.4875], ["Se", "2a", 0.4202, 0, 0.2212], ["Se", "2a", 0.5787, 0, 0.7807], ["O", "2a", 0.1479, 0, 0.5758], ["O", "2a", 0.2999, 0, 0.9987], ["O", "2a", 0.3067, 0, 0.3514], ["O", "2a", 0.693, 0, 0.6509], ["O", "2a", 0.6995, 0, 0.0035], ["O", "2a", 0.8477, 0, 0.4215], ["O", "4b", 0.0334, 0.2863, 0.2743], ["O", "4b", 0.4659, 0.2139, 0.7271]]}}, "values": {"formation_energy_eV_per_atom": -1.199, "energy_above_hull_meV_per_atom": 0, "band_gap_eV": 3.51, "gap_is_direct": true, "least_direct_gap_eV": 3.51, "density_g_per_cm3": 3.92, "volume_Å3_per_atom": 11.24, "magnetic_order": "antiferromagnetic", "kind_of_order_is_decided_in_this_method": true, "net_moment_μB_per_formula_unit": 0.0, "dimensions_of_bonding": 3, "is_polar": true, "nearest_neighbours_Å": {"H–O": 0.97, "Se–O": 1.62, "Ni–O": 2.0, "K–O": 2.71}, "neighbours": {"K": "8 O at 2.71 to 2.99 Å", "Ni": "6 O at 2.00 to 2.15 Å [NiO₆ octahedron, angles 79 to 102°]", "H1": "1 O at 0.97 Å, facing 1 O at 2.02 Å (O–H···O 166°)", "H2": "1 O at 0.97 Å, facing 1 O at 1.97 Å (O–H···O 167°)", "H3": "1 O at 1.07 Å, facing 1 O at 1.43 Å (O–H···O 178°)", "Se1 and Se2": "4 O at 1.62 to 1.69 Å [SeO₄ tetrahedron]", "O1": "1 H at 0.97 Å and 2 Ni at 2.00 Å (Ni–O–Ni 103°)", "O2 and O5": "1 Se at 1.62 Å and 1 K at 2.72 to 2.73 Å", "O3 and O4": "1 Se at 1.69 Å, 2 Ni at 2.15 Å and 1 K at 2.98 to 2.99 Å", "O6": "2 H at 0.97 and 1.07 Å (109° apart) and 2 Ni at 2.08 Å (Ni–O–Ni 102°)", "O7 and O8": "1 Se at 1.65 Å, 1 Ni at 2.04 Å (Se–O–Ni 126 to 127°) and 1 K at 2.71 to 2.72 Å"}, "shortest_distances_of_other_pairs_Å": {"Ni–Ni": 3.14, "K–Ni": 3.93}, "lowest_mixture_of_other_formulas": [{"formula": "NiSeO4·H2O", "space_group": "C2/c", "share_of_atoms": 0.75, "formation_energy_eV_per_atom": -1.056, "structure_is_from": "the Materials Project"}, {"formula": "K2SeO4", "space_group": "Pnma", "share_of_atoms": 0.194, "formation_energy_eV_per_atom": -1.634, "structure_is_from": "the Materials Project"}, {"formula": "NiO", "space_group": "Fm-3m", "share_of_atoms": 0.056, "formation_energy_eV_per_atom": -1.234, "structure_is_from": "the Materials Project"}], "energy_above_that_mixture_meV_per_atom": -21}, "notes_on_the_results": {"notes": ["Through its 6 O, Ni shares edges with 2 Ni, and corners with 4 Se. Through its 4 O, each Se shares corners with 4 Ni. That count leaves out K.", "Occupations of the d shells' natural orbitals, out of 1 for each spin, with U = 2.4 eV on Ni: Ni, majority 1.00 × 3, 0.99 × 2 and minority 1.00 × 3, 0.14, 0.11."]}, "run_times": {"relaxation_and_ground_state": ["The learned potential PET-OMat, first guess at the structure, which DFT may not use (18 atoms): 9 s on 4 vCPUs (AMD EPYC).", "r²SCAN+U single point, 6 runs (18 atoms): from 7 s (48 k-points, light settings) to 38 s (48 k-points, spin-polarised) on 4 vCPUs, summing to 1.9 min.", "r²SCAN+U single point, 12 runs (spin-polarised): from 12 s (36 atoms, 24 k-points, light settings) to 48 s (36 atoms, 96 k-points) on 16 vCPUs (Intel Xeon), summing to 4.3 min.", "r²SCAN+U relaxation (18 atoms, 48 k-points, spin-polarised, 8 steps): 30 s on 16 vCPUs (Intel Xeon).", "r²SCAN+U single point with band energies, 2 runs (36 atoms, 96 k-points, spin-polarised): 80 s (bands at 21 k-points) and 2.1 min (bands at 78 k-points) on 16 vCPUs (Intel Xeon).", "Together these used 2.4 vCPU-hours."]}}